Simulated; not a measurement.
{"formula": "Cu2BeSiSe4", "space_group": "I-42m", "property": "point defect", "of": {"defect": "Ni on Cu's site"}, "method": {"name": "r²SCAN supercell at one k-point, searched from several starting structures in PBEsol, corrected for its size, and set against HSE06's band edges", "program": "VASP 6.6.1, with our DFT code for the band edges and the permittivity, and pydefect 0.10.1 for the correction", "known_error": "Twenty-nine levels of Ti to Cu, nearly all in tetrahedral semiconductors, were 0.2 eV from measured ones on average, but both in gaps of over 3.5 eV were 0.8 too high; formation energies were 0.5 eV off for Schottky and Frenkel pairs, nearly all in halides, and a like calculation of neutral oxygen vacancies was 0.8 eV off."}, "notes": ["Charges from +3 to −1 were calculated, in a supercell of 48 atoms whose images lie 10.1 Å apart. There, at one mean-value k-point, away from Γ, VASP relaxed 21 defect structures with PBEsol, and then, with r²SCAN, the best at each charge that the defect held. A relaxation stops, often at its first step in the second functional, once it is predicted to gain under 4 meV more in the first or 8 meV in the second, and that gain is counted. One that runs out of steps may have up to 50 meV left. The size correction (after Kumagai and Oba) uses a static permittivity of 9.5 to 10.0 by axis.", "The remaining notes are on the crystal's structure and ground state.", "Another structure of this formula, one from our own calculations in space group I-4, lies 34 meV per atom below the crystal.", "r²SCAN puts Cu's and Ag's filled d levels too high, so such a compound's gap is typically 0.6 to 1.1 eV too narrow, and can close."], "caution": "Some of these results are doubtful; see the notes after them.", "structure": {"cell": {"a": 5.312, "c": 11.176}, "sites": [["Cu", "4d", 0, 0.5, 0.25], ["Be", "2a", 0, 0, 0], ["Si", "2b", 0, 0, 0.5], ["Se", "8i", 0.247, 0.247, 0.1187]], "relaxed_in": "r²SCAN", "starting_structure": "a calculated one, made by putting other elements into a structure from the Materials Project or the Crystallography Open Database and relaxing it with the learned potential PET-OMat"}, "values": {"host_band_gap_eV": 1.7, "stable_charges": [0, -1], "further_charges_may_be_stable": true, "transition_levels": [{"charges": "0/-1", "above_valence_band_eV": 1.47, "below_conduction_band_eV": 0.23}], "formation_energy_with_fermi_level_at_valence_band_top_eV": {"+1": 1.14, "0": 1.07, "-1": 2.54}, "formation_energy_with_fermi_level_in_mid_gap_eV": 1.07, "growth_for_these_energies": {"favours_the_defect": "most", "chemical_potentials_from_elements_at_0_K_eV": {"Ni": -0.63, "Cu": -0.02}, "in_equilibrium_with": ["the phases into which the crystal would decompose, in its place", "solid Cu₄Si from our own calculations", "solid Cu₃SiSe₄ from OQMD", "solid SiSe₂ (structure by analogy)", "solid Ni₂Si from the Materials Project"]}, "unpaired_electrons": {"0": 1, "-1": 0}, "capture_of_a_carrier": {"charge_before": -1, "captures": "hole", "zero_phonon_line_eV": 1.47, "relaxation_energy_eV": 0.16, "mean_phonon_energy_meV": 30, "huang_rhys_factor": 5.3, "classical_barrier_to_nonradiative_capture_eV": 2.71, "emission_peak_if_radiative_eV": 1.31, "emission_width_at_300_K_eV": 0.22}}, "ground_state": {"method": "r²SCAN", "program": "our DFT code", "energy_above_hull_meV_per_atom": 37, "magnetic_order": "none"}, "notes_on_the_results": {"notes": ["Aligned by the mean electrostatic potential, HSE06's valence-band top lies 0.59 eV below r²SCAN's, and its conduction-band bottom 0.11 eV above r²SCAN's, whose gap is 1.00 eV with the supercell's settings. Unless it is said below, a deep level stays put while those edges move, so its depth changes by that edge's shift.", "No positive state was found to be stable in the gap (though the crossing (+1/0) lies only 0.07 eV inside the valence band).", "At a charge of 0, with one unpaired electron and 81% of the atoms' spin on one Ni, it has 4 Se at 2.34 to 2.39 Å, where Cu had 4 Se at 2.38 Å. At a charge of −1, it has 4 Se at 2.30 Å, where Cu had 4 Se at 2.38 Å.", "These energies put the crystal 37 meV per atom above its competing phases of other formulas, so it is taken as level with them, which narrows the chemical potentials' range or fixes them.", "At a charge of −1 the defect can capture a hole from the valence-band top, which frees 1.47 eV. The atoms then move, by 1.8 amu^½ Å in mass-weighted distance, and give 0.16 eV to phonons, so the emission peaks at 1.31 eV. Of that relaxation, 0.04 eV is the correction for the cell's size, mostly for the ions' polarisation beyond it. The motion and its forces are only those within the cell. By the forces that set off that motion, the phonons' mean energy is 30 meV, and so the Huang–Rhys factor is 5.3. That makes the band 0.16 eV wide at half its height in the cold, and 0.22 eV at 300 K. The two states' parabolas cross 2.7 eV up, which is the classical barrier to capture without light. Any error in HSE06's gap passes into these energies. Stiff modes rule the phonons' mean energy, so the Huang–Rhys factor is a lower bound. This isn't the light of a transition within Ni's own d or f shells, which wasn't calculated. In our tests in GaN, this method's emission peaks were 0.15 to 0.9 eV too low.", "Where Ni has a partly filled d or f shell, its levels are less sure, since r²SCAN misplaces such a shell. At a charge of +1 the defect misses being stable only because an empty level with a wide orbital is taken to move with the valence-band top. If that level is really the defect's own, the defect may turn positive in the gap after all.", "With the Fermi level at the valence-band top, the formation energy is 3.37 eV at a charge of +3. By these runs that charge is never stable, and in a larger cell the defect may not keep it.", "At a charge of +1, where it isn't stable, the last carriers may be the band's own, which only so small a cell holds near the defect. Only the nearest neighbours are listed, so longer bonds may be left out."]}, "run_times": {"this_property": ["Our DFT code, r²SCAN single point (8 atoms, 75 k-points): 9 s on 4 vCPUs (AMD EPYC).", "Our DFT code, HSE06 single point with band energies (8 atoms, 5×5×5 k-mesh, bands at 5 k-points): 1.8 min on 16 vCPUs (AMD EPYC).", "Our DFT code, r²SCAN single point with band energies (8 atoms, 147 k-points, bands at 4 k-points): 9 s on 4 vCPUs (AMD EPYC).", "Our DFT code, r²SCAN DFPT Γ-point phonons, permittivity and Born charges with their ground state (8 atoms, 147 k-points, 9×9×9 k-mesh for the density and further k-points of its own for the field's response): 55 s on 16 vCPUs (AMD EPYC).", "pydefect, finite-size charge corrections, 24 runs: 2 to 3 s each on 4 vCPUs, summing to 52 s.", "Its runs, timed or not, include those on the perfect crystal, and any on an element, but not those behind its hull of competing phases."]}}